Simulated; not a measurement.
{"material": "Pm-3m Ni₃Ge(111) on I4/mmm VNi₃(112)", "family": "joints between two conductors", "design": {"substrate": "VNi3", "film": "Ni3Ge", "fit": 1}, "method": "One abrupt interface between two stoichiometric slabs in vacuum, at 0 K, with the film strained to the substrate. Indices are on the axes of each space group's standard setting. Each crystal was relaxed beforehand in r²SCAN+rVV10 in VASP. The learned potential PET-MAD ranked its faces and endings, and with D3 chose the arrangement, and but for magnetic metals and some other magnets set the film's thinning and inner displacements and each slab's far face, which DFT holds as they are. r²SCAN+rVV10 in our DFT code (PAW, 480 eV, dipole correction) relaxed up to 6 Å on each side of the interface, and the same atoms of each slab alone, for up to three pairs of endings. The values are those of the pair with the highest work of separation less the cost of its two cuts, which is the potential's less what the bare slabs gain in DFT.", "check_against_measurements": {"summary": "The works were compared with published values for 30 pairs. The 6 pairs of solid elements, whose values rest on estimated surface energies, were 0.27 J/m² off (root mean square), but the 24 of a metal on a carbide, nitride or boride, mostly measured as liquid drops and then raised by 28% (the median by which the solid metals' calculated surface energies exceed their liquids' measured surface tensions), were 1.3 J/m² too high on average, and their differences hardly beat predicting none (1.15 against 1.26 J/m²). The work functions of 41 faces, nearly all of elements, were 0.31 eV off, and 0.11 eV too low on average. Works between other compounds, and the distance, are unchecked. About a fifth of the library was added after this comparison: most of its magnets, ordered alloys and semimetals, every crystal of over 24 atoms, and those with Pr, Nd or a noble gas.", "properties": {"work of separation": {"bar": "missed, with an error in a change of 1.18 J/m², against a bar of 0.45 and 1.44 for predicting no change", "least_change_taken_as_resolved": "1.45 J/m²"}, "contact potential": {"bar": "missed, with an error in a change of 0.41 eV, against a bar of 0.30 and 0.82 for predicting no change", "least_change_taken_as_resolved": "0.45 eV"}}}, "warnings": ["Nothing tests how far the two crystals would react in time, or whether this interface could be grown. Other faces, endings or oxygen contents can give very different values."], "substrate": {"formula": "VNi3", "space_group": "I4/mmm", "lattice_lengths_A": [3.484, 3.484, 7.109], "face": "(112)", "cells_in_the_ending": 1, "outer_planes_before_relaxing": "VNi₃, VNi₃ at 2.0 Å", "on_the_relaxed_bare_face": "each element's outermost atom lies at a depth of 0.0 Å for Ni and 0.1 Å for V", "bare_work_function_eV": 5.16}, "film": {"formula": "Ni3Ge", "space_group": "Pm-3m", "lattice_lengths_A": [3.523, 3.523, 3.523], "face": "(111)", "cells_in_the_ending": 1, "outer_planes_before_relaxing": "Ni₃Ge, Ni₃Ge at 2.0 Å", "on_the_relaxed_bare_face": "each element's outermost atom lies at a depth of 0.0 Å for Ge and 0.1 Å for Ni", "note": "The lattice lengths are the unstrained crystal's, and the bare levels the strained film's.", "bare_work_function_eV": 5.07}, "fit": "2 cells of Ni₃Ge(111) on 2 of VNi₃(112), with [10-1] along [1-10], in 42.6 Å² and 96 atoms; the film is strained by +0.2% and −1.1% in the plane and +0.5% along its normal", "values": {"work_of_separation_J_per_m2": 4.87, "shortest_distance_across_A": 2.45, "contact_potential_eV": -0.09}, "standard_errors": {}, "definitions": {"work_of_separation_J_per_m2": "The energy to part the interface into two relaxed slabs, with the film still strained.", "shortest_distance_across_A": "The shortest distance between an atom of the substrate and one of the film.", "contact_potential_eV": "The film's work function less the substrate's, on the bare faces that join."}, "search": ["the learned potential PET-MAD, with D3's dispersion, relaxed 32 placings, and has a work of separation of 5.15 J/m² for this one", "VNi₃ ends, before relaxing and in one cell of its face, in VNi₃, VNi₃ at 2.0 Å", "Ni₃Ge ends, before relaxing and in one cell of its face, in Ni₃Ge, Ni₃Ge at 2.0 Å"], "other_endings": [], "bonding": "shortest distance across 2.45 Å (Ni–Ni, the film's atom first); contacts within 1.17 times their covalent radii and 0.7 Å of both atoms' shortest: Ni–Ni 30.5 per nm² at 2.45–2.53 Å, Ge–Ni 11.7 per nm² at 2.47–2.52 Å, Ni–V 11.7 per nm² at 2.47–2.50 Å, Ge–V 2.3 per nm² at 2.65 Å", "structure": {"cell_A": [[0.0, 4.927, 0.0], [-8.65, 0.0, 0.0], [0.0, 0.0, 35.84]], "symbols": "V Ni Ni Ni V Ni Ni Ni V Ni Ni Ni V Ni Ni Ni V Ni Ni Ni V Ni Ni Ni V Ni Ni Ni V Ni Ni Ni V Ni Ni Ni V Ni Ni Ni V Ni Ni Ni V Ni Ni Ni Ni Ni Ni Ge Ni Ni Ni Ge Ni Ni Ni Ge Ni Ni Ni Ge Ni Ni Ni Ge Ni Ni Ni Ge Ni Ni Ni Ge Ni Ni Ni Ge Ni Ni Ni Ge Ni Ni Ni Ge Ni Ni Ni Ge Ni Ni Ni Ge", "substrate_atoms": 48, "positions_from_the_learned_potential_A": [[-2.67, 2.46, 6.84], [-2.69, 0.0, 6.76], [-0.53, 1.22, 6.78], [-0.53, 3.71, 6.78], [-1.28, 4.93, 8.73], [-1.27, 2.46, 8.76], [-3.43, 3.69, 8.79], [-3.43, 1.24, 8.79], [-4.19, 2.46, 10.8], [-4.2, 0.0, 10.79], [-2.03, 1.23, 10.78], [-2.03, 3.69, 10.78], [-2.81, 0.0, 12.79], [-2.8, 2.46, 12.8], [-0.65, 3.69, 12.81], [-0.65, 1.23, 12.81], [-1.4, 2.46, 14.84], [-1.42, 0.0, 14.84], [-3.56, 1.23, 14.8], [-3.56, 3.69, 14.8], [-4.38, 0.0, 16.76], [-4.34, 2.47, 16.82], [-2.18, 3.69, 16.83], [-2.18, 1.23, 16.83], [-6.99, 2.46, 6.84], [-7.01, 0.0, 6.76], [-4.85, 1.22, 6.78], [-4.85, 3.71, 6.78], [-5.61, 4.93, 8.73], [-5.59, 2.46, 8.76], [-7.75, 3.69, 8.79], [-7.75, 1.24, 8.79], [-8.51, 2.46, 10.8], [-8.52, 0.0, 10.79], [-6.35, 1.23, 10.78], [-6.35, 3.69, 10.78], [-7.14, 4.92, 12.78], [-7.13, 2.46, 12.8], [-4.97, 3.69, 12.8], [-4.97, 1.23, 12.8], [-5.72, 2.46, 14.84], [-5.75, 0.0, 14.81], [-7.89, 1.23, 14.81], [-7.89, 3.69, 14.81], [-0.01, 0.0, 16.81], [-0.03, 2.46, 16.83], [-6.5, 3.7, 16.82], [-6.5, 1.22, 16.82], [-6.53, 3.7, 28.97], [-4.38, 4.93, 28.96], [-6.53, 1.23, 28.97], [-4.36, 2.46, 29.08], [-3.64, 3.69, 26.97], [-5.79, 2.46, 26.97], [-3.64, 1.23, 26.97], [-5.8, 4.92, 26.98], [-5.08, 1.23, 24.95], [-2.91, 2.46, 24.94], [-5.07, 3.69, 24.95], [-2.91, 4.92, 24.94], [-6.51, 3.69, 22.91], [-4.35, 4.93, 22.91], [-6.52, 1.23, 22.91], [-4.35, 2.46, 22.92], [-3.63, 3.69, 20.88], [-5.79, 2.46, 20.89], [-3.63, 1.23, 20.89], [-5.77, 4.93, 20.88], [-5.03, 1.24, 18.82], [-7.24, 4.93, 18.85], [-5.03, 3.69, 18.82], [-2.87, 4.93, 18.9], [-2.21, 1.23, 28.97], [-0.05, 2.46, 28.96], [-2.2, 3.7, 28.97], [-0.04, 4.93, 29.08], [-7.96, 1.22, 26.97], [-1.47, 0.0, 26.97], [-7.97, 3.7, 26.97], [-1.48, 2.46, 26.98], [-0.75, 3.69, 24.95], [-7.24, 4.92, 24.94], [-0.75, 1.23, 24.95], [-7.24, 2.46, 24.94], [-2.19, 1.23, 22.91], [-0.02, 2.46, 22.91], [-2.19, 3.69, 22.91], [-0.02, 4.92, 22.91], [-7.95, 1.23, 20.88], [-1.45, 4.93, 20.88], [-7.94, 3.69, 20.87], [-1.46, 2.46, 20.9], [-0.71, 3.7, 18.83], [-2.87, 2.46, 18.86], [-0.71, 1.23, 18.83], [-7.18, 2.46, 18.84]], "relaxed_positions_A": [[-2.67, 2.46, 6.84], [-2.69, 0.0, 6.76], [-0.53, 1.22, 6.78], [-0.53, 3.71, 6.78], [-1.28, 4.93, 8.73], [-1.27, 2.46, 8.76], [-3.43, 3.69, 8.79], [-3.43, 1.24, 8.79], [-4.19, 2.46, 10.8], [-4.2, 0.0, 10.79], [-2.03, 1.23, 10.78], [-2.03, 3.69, 10.78], [-2.8, -0.0, 12.8], [-2.79, 2.46, 12.79], [-0.64, 3.7, 12.81], [-0.64, 1.23, 12.81], [-1.38, 2.46, 14.85], [-1.41, -0.0, 14.85], [-3.55, 1.23, 14.81], [-3.55, 3.69, 14.81], [-4.36, -0.0, 16.77], [-4.33, 2.46, 16.82], [-2.16, 3.68, 16.86], [-2.16, 1.24, 16.86], [-6.99, 2.46, 6.84], [-7.01, 0.0, 6.76], [-4.85, 1.22, 6.78], [-4.85, 3.71, 6.78], [-5.61, 4.93, 8.73], [-5.59, 2.46, 8.76], [-7.75, 3.69, 8.79], [-7.75, 1.24, 8.79], [-8.51, 2.46, 10.8], [-8.52, 0.0, 10.79], [-6.35, 1.23, 10.78], [-6.35, 3.69, 10.78], [-7.13, 4.93, 12.79], [-7.12, 2.46, 12.8], [-4.96, 3.7, 12.81], [-4.96, 1.23, 12.81], [-5.7, 2.46, 14.85], [-5.73, -0.0, 14.82], [-7.88, 1.23, 14.82], [-7.88, 3.69, 14.82], [0.03, -0.0, 16.84], [-0.03, 2.46, 16.85], [-6.47, 3.7, 16.83], [-6.47, 1.23, 16.83], [-6.53, 3.7, 29.02], [-4.37, 4.93, 29.02], [-6.53, 1.23, 29.02], [-4.36, 2.46, 29.14], [-3.64, 3.69, 27.02], [-5.79, 2.46, 27.03], [-3.64, 1.24, 27.02], [-5.8, 4.93, 27.03], [-5.07, 1.23, 25.0], [-2.91, 2.46, 25.0], [-5.07, 3.69, 25.0], [-2.91, 4.93, 24.99], [-6.51, 3.7, 22.96], [-4.35, 4.93, 22.95], [-6.51, 1.23, 22.95], [-4.35, 2.46, 22.97], [-3.62, 3.69, 20.92], [-5.79, 2.46, 20.92], [-3.62, 1.24, 20.92], [-5.76, 4.93, 20.9], [-5.0, 1.24, 18.84], [-7.21, 4.93, 18.88], [-5.0, 3.68, 18.84], [-2.83, 4.93, 18.94], [-2.2, 1.24, 29.02], [-0.05, 2.46, 29.02], [-2.2, 3.7, 29.02], [-0.04, 4.93, 29.14], [-7.96, 1.22, 27.02], [-1.46, 0.0, 27.03], [-7.96, 3.7, 27.02], [-1.48, 2.46, 27.03], [-0.75, 3.7, 25.0], [-7.23, 4.92, 25.0], [-0.74, 1.23, 25.0], [-7.24, 2.46, 24.99], [-2.18, 1.23, 22.95], [-0.02, 2.46, 22.96], [-2.18, 3.7, 22.95], [-0.01, 4.93, 22.97], [-7.94, 1.23, 20.92], [-1.44, 4.93, 20.92], [-7.94, 3.69, 20.92], [-1.45, 2.46, 20.94], [-0.69, 3.7, 18.86], [-2.86, 2.46, 18.89], [-0.69, 1.23, 18.86], [-7.16, 2.46, 18.85]], "largest_force_eV_per_A": 0.016}, "run_times": ["structure search with the learned potential PET-MAD and D3 (96 atoms): 184 s on 16 vCPUs (AMD EPYC).", "r²SCAN+rVV10 relaxation of a slab in our DFT code, 3 runs (48 to 96 atoms): 95 to 367 s each on 16 vCPUs (Intel Xeon).", "r²SCAN+rVV10 single point of a slab in our DFT code, 3 runs (48 to 96 atoms): 104 to 535 s each on 16 vCPUs (Intel Xeon)."]}